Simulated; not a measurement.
{"formula": "GaAl3O6", "space_group": "P-1", "property": "point defect", "of": {"defect": "Nd on Ga's site"}, "method": {"name": "r²SCAN supercell at one k-point, searched from several starting structures in PBEsol, corrected for its size, and set against HSE06's band edges, with the energies of the states that are stable or nearly so from a larger supercell of 240 atoms, with the 4f electrons of Nd held in the core, as many as Nd³⁺ has", "program": "VASP 6.6.1, with our DFT code for the band edges and the permittivity, and pydefect 0.10.1 for the correction", "known_error": "This sort of defect wasn't checked systematically, but donors' levels deeper than 0.1 eV were 0.4 eV from measured ones on average, and anion vacancies' 0.6 eV; any level at which the 4f shell of Nd gains or loses an electron is missing, and so is any charge that needs one, and localised holes were up to 0.8 eV too deep; formation energies were 0.5 eV off for Schottky and Frenkel pairs, nearly all in halides, and a like calculation of neutral oxygen vacancies was 0.8 eV off; those tests had no larger supercell."}, "notes": ["Charges from +2 to −2 were calculated, in a supercell of 120 atoms whose images lie 10.2 Å apart. There, at one mean-value k-point, away from Γ, VASP relaxed 29 defect structures with PBEsol, and then, with r²SCAN, the best at each charge that the defect held. A relaxation stops, often at its first step in the second functional, once it is predicted to gain under 4 meV more in the first or 8 meV in the second, and that gain is counted. One that runs out of steps may have up to 50 meV left. The size correction (after Kumagai and Oba) uses a static permittivity of 8.2 to 9.6 by axis.", "The 4f electrons of Nd are held in the core, so any band edge, level or trapping that they would bring is left out.", "O₂ is taken as no richer than at 1000 K and 1 bar, and all else is at 0 K.", "An electron that might trap itself beside it wasn't sought. Only the nearest neighbours are listed, so longer bonds may be left out. HSE06 often makes so wide a gap too narrow, by a few tenths of an eV or, in the widest, by over 2 eV, so levels may lie further from one edge or both than is given, and one just inside the true gap may be missed. The edges' error also passes into the formation energies of charged states, and of those with a shallow or localised carrier.", "The remaining notes are on the crystal's structure and ground state.", "The gap in r²SCAN is typically 20 to 30% too narrow, by our tests."], "caution": "Some of these results are doubtful; see the notes after them.", "values": {"host_band_gap_eV": 5.76, "stable_charges": [1, 0], "transition_levels": [{"charges": "+1/0", "above_valence_band_eV": 1.05, "below_conduction_band_eV": 4.71, "kind": "hole localised at the defect"}], "formation_energy_with_fermi_level_at_valence_band_top_eV": {"+1": 2.34, "0": 3.39}, "formation_energy_with_fermi_level_in_mid_gap_eV": 3.39, "growth_for_these_energies": {"favours_the_defect": "most", "chemical_potentials_from_elements_at_0_K_eV": {"Nd": -4.58, "Ga": -0.18}, "in_equilibrium_with": ["the phases into which the crystal would decompose, in its place", "solid Al₂O₃ from the Materials Project", "solid NdAlO₃ from the Materials Project"]}, "unpaired_electrons_outside_4f_shells": {"+1": 1, "0": 0}, "capture_of_a_carrier": {"charge_before": 1, "captures": "electron", "zero_phonon_line_eV": 4.71, "relaxation_energy_eV": 1.45, "mean_phonon_energy_meV": 72, "huang_rhys_factor": 20.2, "classical_barrier_to_nonradiative_capture_eV": 1.83, "emission_peak_if_radiative_eV": 3.26, "emission_width_at_300_K_eV": 0.81}}, "structure": {"cell": {"a": 5.67, "b": 5.864, "c": 6.13, "alpha": 76.17, "beta": 76.28, "gamma": 89.99}, "sites": [["Ga", "2i", 0.2041, 0.2051, 0.181], ["Al", "2i", 0.2035, 0.7043, 0.1822], ["Al", "2i", 0.3173, 0.0799, 0.6822], ["Al", "2i", 0.3179, 0.579, 0.6813], ["O", "2i", 0.1093, 0.3299, 0.6803], ["O", "2i", 0.1165, 0.8329, 0.6678], ["O", "2i", 0.2577, 0.5078, 0.003], ["O", "2i", 0.2586, 0.9907, 0.0034], ["O", "2i", 0.433, 0.6613, 0.3453], ["O", "2i", 0.4389, 0.1643, 0.3518]], "relaxed_in": "r²SCAN", "starting_structure": "an ordered model of a disordered alloy, made by putting other elements into a structure from the Materials Project or the Crystallography Open Database and relaxing it with the learned potential PET-OMat"}, "ground_state": {"method": "r²SCAN", "program": "our DFT code", "energy_above_hull_meV_per_atom": 12, "magnetic_order": "none"}, "notes_on_the_results": {"notes": ["Aligned by the mean electrostatic potential, HSE06's valence-band top lies 0.90 eV below r²SCAN's, and its conduction-band bottom 0.22 eV above r²SCAN's, whose gap is 4.64 eV with the supercell's settings. Unless it is said below, a deep level stays put while those edges move, so its depth changes by that edge's shift.", "With r²SCAN, VASP also relaxed the states that are stable or nearly so in a larger supercell, of 240 atoms whose images lie 14.1 Å apart, and corrected them likewise. That changed their energies by −0.11 eV at +1 with the hole trapped and −0.12 eV at 0. The results include those changes, while the structures, the relaxation that follows a capture and any other state's energy are the first cell's. Counting from the valence-band top, the first cell alone gave (+1/0) at 1.06 eV. A still larger cell might move the formation energy by up to as much again, either way.", "At the level (+1/0) the hole is localised on a pair of O that were 2.58 Å apart. Its energy is taken from the orbital that it empties, in the distorted cell with that orbital filled, since r²SCAN would spread it out, and moves with the valence-band top from r²SCAN to HSE06.", "At a charge of 0, it has 4 O at 2.13 to 2.18 Å, where Ga had 4 O at 1.82 to 1.86 Å. At a charge of +1 the defect has the localised hole. It is shared by two O, which close from 2.58 to 2.22 Å and hold 55% and 32% of its orbital.", "These energies put the crystal 12 meV per atom above its competing phases of other formulas, which is within the functional's error, so it is taken as level with them, which narrows the chemical potentials' range or fixes them.", "At a charge of +1 the defect can capture an electron from the conduction-band bottom, which frees 4.71 eV. The atoms then move, by 2.7 amu^½ Å in mass-weighted distance, and give 1.45 eV to phonons, so the emission peaks at 3.26 eV. Of that relaxation, 0.35 eV is the correction for the cell's size, mostly for the ions' polarisation beyond it. The motion and its forces are only those within the cell. By the forces that set off that motion, the phonons' mean energy is 72 meV, and so the Huang–Rhys factor is 20. That makes the band 0.76 eV wide at half its height in the cold, and 0.81 eV at 300 K. The two states' parabolas cross 1.8 eV up, which is the classical barrier to capture without light. Any error in HSE06's gap passes into these energies. Stiff modes rule the phonons' mean energy, so the Huang–Rhys factor is a lower bound. This isn't the light of a transition within Nd's own d or f shells, which wasn't calculated. In our tests in GaN, this method's emission peaks were 0.15 to 0.9 eV too low.", "By this method a hole also traps itself in the perfect crystal, by 0.67 eV, so no more than the rest of its depth binds it to the defect.", "With the Fermi level at the valence-band top, the formation energy is 4.46 eV at a charge of +2. By these runs that charge is never stable, and in a larger cell the defect may not keep it."]}, "run_times": {"this_property": ["Our DFT code, r²SCAN single point (20 atoms, 48 k-points): 9 s on 4 vCPUs (Intel Xeon 6975P-C).", "Our DFT code, HSE06 single point with band energies (20 atoms, 36 k-points, bands at 6 k-points): 82 s on 16 vCPUs (AMD EPYC).", "Our DFT code, r²SCAN single point with band energies (20 atoms, 100 k-points, bands at 4 k-points): 10 s on 4 vCPUs (AMD EPYC 9R45).", "Our DFT code, r²SCAN DFPT Γ-point phonons, permittivity and Born charges with their ground state (20 atoms, 48 k-points, further k-points of its own for the field's response): 4 s on one H100 GPU.", "pydefect, finite-size charge corrections, 32 runs: 2 to 9 s each on 4 vCPUs, summing to 92 s.", "Its runs, timed or not, include those on the perfect crystal, and any on an element, but not those behind its hull of competing phases."]}}